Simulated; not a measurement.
{"formula": "CsKAu2Te2", "space_group": "P-3m1", "property": "Mössbauer parameters", "of": {"nucleus": "197Au"}, "method": {"name": "r²SCAN+rVV10", "program": "dft", "known_error": "Those of linear gold(I) were 11 to 38% too small, and those of square-planar gold(III) up to 1.9 mm/s off, most of all where the measured one is near zero."}, "notes": ["Spin–orbit coupling is left out, which can move the gradients at and beside Au and Te. In our tests it moved some heavy elements' by next to nothing, and Bi's in Bi₂Se₃ by over half."], "caution": "The crystal's structure or ground state is in some doubt; see the notes after the results.", "values": {"sites": {"Au": {"isomer_shift_mm_per_s": null, "quadrupole_splitting_mm_per_s": 4.24, "Vzz_1e21_V_per_m2": 40.0, "asymmetry": 0, "Vzz_axis": "along c"}}}, "structure": {"cell": {"a": 4.711, "c": 10.295}, "sites": [["Cs", "1a", 0, 0, 0], ["K", "1b", 0, 0, 0.5], ["Au", "2d", "1/3", "2/3", 0.2714], ["Te", "2d", "1/3", "2/3", 0.7301]], "relaxed_in": "r²SCAN+rVV10", "starting_structure": "a calculated one from the Alexandria database"}, "ground_state": {"method": "r²SCAN+rVV10", "program": "dft", "energy_above_hull_meV_per_atom": 12, "magnetic_order": "none"}, "notes_on_the_results": {"notes": ["The parameters are for atoms at rest. Velocities are for the γ ray of 77.3 keV. The splitting has the sign of eQVzz, for the ground level's tabulated quadrupole moment Q of +547 mb (Stone, IAEA, INDC(NDS)-0833, 2021).", "At Au the isomer shift comes out as +1.61 mm/s.", "By Löwdin's projections in the DFT code, Au's d orbitals hold 9.78 electrons, and dxy + dx²−y² − (dxz + dyz)/2 − dz² is −0.03, with z along the axis of Vzz. These counts move charge from anions to cations, so they compare only between sites with like neighbours, and to about 0.03 electron. A positive imbalance makes Vzz more positive, but uneven p orbitals, which aren't counted, often outweigh it.", "The isomer shift is against a source in Pt, from the density at the nucleus by a straight line that is fitted to the measured shifts of 12 sites. It misses those by nearly a fifth of their range, so the shift isn't given as a value.", "The remaining notes are on the crystal's structure and ground state.", "The ground state's bands, in r²SCAN+rVV10, touch or overlap only slightly, and that functional can close a real gap."]}, "run_times": {"this_property": ["r²SCAN+rVV10 single point with electric field gradients (6 atoms, 2,312 k-points): 54 s on 4 vCPUs (Intel Xeon).", "r²SCAN+rVV10 single point with electric field gradients on a coarser k-mesh as a check (6 atoms, 1,125 k-points): 30 s on 4 vCPUs (Intel Xeon).", "r²SCAN+rVV10 single point (6 atoms, 540 k-points): 25 s on 4 vCPUs (Intel Xeon).", "Together these used 7.3 vCPU-minutes."]}}